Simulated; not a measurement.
{"formula": "HoCu4Ag", "space_group": "F-43m", "property": "surface energy and work function", "of": {"face": "(1 1 1)", "terminations": ["3 Cu, with Ag at 1.52 Å beneath it as cut", "Ho, with Cu at 0.52 Å beneath it as cut"]}, "method": {"name": "r²SCAN on a slab", "program": "our DFT code", "known_error": "In our r²SCAN tests, work functions were 0.2 eV too low on average and up to 0.7 (37 faces of 16 crystals), and five elements' mean surface energies within 21% of measurement; compounds' are untested."}, "notes": ["The surface stress is rough: in our test on one face of a metal, it went from 0.8 to 1.9 N/m with the mesh and the thickness.", "The cut breaks 27.8 Ho–Cu (2.93 Å), 13.9 Cu–Ag (2.92 Å), 13.9 Cu–Cu (2.51 Å) and 4.6 Ho–Ag (3.05 Å) bonds per nm², for the two new faces together.", "The slab's two sides differ, so its energy and stress are their means, and any pair of numbers is in the order of the terminations.", "The slab is bare and stoichiometric. A learned potential (PET-OMat) chose its cut and starting positions, from which r²SCAN relaxed it, with its middle held. A reconstruction may have been missed, and no other thickness was tried.", "The remaining notes are on the crystal's structure and ground state.", "Ho is calculated as trivalent, with its 4f electrons held in the core, so their moment and levels are left out. Its PAW file is pslibrary's, regenerated with an added f projector that was set by agreement with VASP."], "structure": {"cell": {"a": 7.054}, "sites": [["Ho", "4a", 0, 0, 0], ["Cu", "16e", 0.624, 0.624, 0.624], ["Ag", "4c", 0.25, 0.25, 0.25]], "relaxed_in": "r²SCAN", "starting_structure": "a calculated one from the Materials Project", "slab": {"atoms": 24, "thickness_A": 16.3, "surface_cell": {"a": 4.99, "b": 4.99, "gamma": 120.0}}}, "values": {"mean_surface_energy_J_per_m2": 1.54, "work_function_eV": [4.23, 3.15], "mean_tensile_surface_stress_averaged_over_directions_N_per_m": 1.4, "outer_atoms_move_out_from_slab_middle_A": [{"Cu": -0.1}, {"Ho": -0.08}]}, "ground_state": {"method": "r²SCAN", "program": "our DFT code", "energy_above_hull_meV_per_atom": 0, "magnetic_order_without_4f_moments": "none"}, "notes_on_the_results": {"notes": ["Another cut of this face gives 1.53 J/m², as the mean of its two sides."]}, "run_times": {"this_property": ["The learned potential PET-OMat, first guess at the structure, which DFT may not use (6 atoms): 10 s on 4 vCPUs (AMD EPYC).", "The learned potential PET-OMat, screening and relaxations of candidate slabs, 3 runs (at most 112 atoms): from 39 s (1 face) to 98 s (7 faces) on 16 vCPUs (Intel Xeon), summing to 3.1 min.", "Our DFT code, r²SCAN relaxation in a fixed cell, 7 runs (cell with vacuum, 4 steps): from 23 s (24 atoms, 64 k-points) to 1.9 min (48 atoms, 32 k-points) on 16 vCPUs, summing to 6.4 min.", "Our DFT code, r²SCAN single point, 9 runs: from 29 s (24 atoms, 121 k-points, cell with vacuum) to 2.8 min (48 atoms, 66 k-points, cell with vacuum) on 16 vCPUs, summing to 13 min.", "Our DFT code, r²SCAN single point, 3 runs (6 atoms): from 71 s (1,936 k-points) to 2.6 min (2,288 k-points) on 4 vCPUs (AMD EPYC), summing to 5.2 min.", "Together these used 6.4 vCPU-hours.", "These runs were for 7 cuts of its faces together."]}}